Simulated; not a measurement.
{"formula": "Au4Zn2In", "space_group": "R-3m", "property": "electric field gradients and quadrupole couplings", "method": {"name": "r²SCAN", "program": "dft", "known_error": "In our tests on 74 crystals, 83 quadrupole couplings of various elements lay typically 10% from the measured ones, and within 25% four times in five, though small ones can be far off."}, "notes": ["Spin–orbit coupling is left out, which can move the gradients at and beside Au and In. In our tests it moved some heavy elements' by next to nothing, and Bi's in Bi₂Se₃ by over half."], "caution": "Some of these results are doubtful; see the notes after them.", "values": {"sites": null}, "structure": {"cell": {"a": 4.404, "c": 22.806}, "sites": [["Au", "6c", 0, 0, 0.1295], ["Au", "6c", 0, 0, 0.3929], ["Zn", "6c", 0, 0, 0.2424], ["In", "3a", 0, 0, 0]], "relaxed_in": "r²SCAN", "starting_structure": "a calculated one from the Alexandria database"}, "ground_state": {"method": "r²SCAN", "program": "dft", "energy_above_hull_meV_per_atom": 77, "magnetic_order": "none"}, "notes_on_the_results": {"notes": ["The gradients are for atoms at rest. Vzz is the tensor's principal value of largest size, in 10²¹ V/m², and η its asymmetry. C_Q is the size of eQVzz/h, for ¹⁹⁷Au, which has spin 3/2 and Q = +547 mb (Stone, IAEA, INDC(NDS)-0833, 2021). A site's number counts its element's sites in the structure's order. None is given as a value, since a gradient at Au didn't settle.", "The gradient at Au1 didn't settle, since its Vzz of about −0.41 changes by 0.21 on a coarser mesh of k-points.", "At Au2, Vzz = +11.7 along c and η = 0, so ¹⁹⁷Au has C_Q = 154 MHz and its NQR line at 77.2 MHz.", "By Löwdin's projections, Au2's d orbitals hold 9.74 electrons, and dxy + dx²−y² − (dxz + dyz)/2 − dz² is −0.05, with z along the axis of Vzz. These counts move charge from anions to cations, so they compare only between sites with like neighbours, and to about 0.03 electron. A positive imbalance makes Vzz more positive, but uneven p orbitals, which aren't counted, often outweigh it.", "Vzz at other sites: Zn +2.90, In −0.63.", "At another element's site that isn't called unsure, a coarser mesh of k-points may change the gradient by up to a quarter, or by 0.04 × 10²¹ V/m² where it is small."]}, "run_times": {"this_property": ["r²SCAN single point with electric field gradients (7 atoms, 4,000 k-points, 800 eV cutoff): 64 s on 16 vCPUs (Intel Xeon).", "r²SCAN single point with electric field gradients (7 atoms, 1,728 k-points, 800 eV cutoff): 68 s on 4 vCPUs (Intel Xeon).", "r²SCAN single point (7 atoms, 864 k-points): 12 s on 4 vCPUs (AMD EPYC).", "Together these used 22 vCPU-minutes."]}}